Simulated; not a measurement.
{"formula": "MgMn4Pd5", "space_group": "Pmmm", "property": "magnetic ground state among collinear orders", "method": {"name": "r²SCAN", "program": "dft", "known_error": "On metals of V to Ni other than oxides and halides in our tests, it told rightly whether a magnet has a net moment or is an antiferromagnet in 82 of 96, made strong magnets' net moments 14% too large on average, and gave moments to 13 of 22 that have no magnetic order. Its competing phases and elements may have used any of our builds. Put on one zero, their energies agreed within 0.13 meV per atom in nine of ten, but about one magnetic run in fifty ended in another state."}, "notes": ["The moments are spins alone, and a site's is that within a sphere whose radius is about 0.4 of its atom's shortest bond.", "A label such as Mn1 counts that element's sites, in the structure's order.", "Plain r²SCAN's moments in the antiferromagnetic metals that we tested were about right where the measured ones are large, but 1 to 2 μB too high where those are about 2 μB or less. Plain r²SCAN also gives moments, small or large, to many metals that have no magnetic order.", "r²SCAN's large moments on Mn made several metals' volumes over 5% too large in our tests."], "caution": "Some of these results are doubtful; see the notes after them.", "values": {"magnetic_order": "antiferromagnetic", "kind_of_order_is_decided_in_this_method": true, "net_moment_μB_per_formula_unit": 0.0, "site_moments_μB": {"Mn1": [4.13, -4.13], "Mn2": [4.13, -4.13]}, "list_of_orders": [{"order": "the ground state's order (spins opposed in all of the Mn1–Mn2 pairs at 2.86 Å, all of the Mn2–Mn2 pairs at 2.86 Å, half of the Mn1–Mn1 pairs at 3.25 Å and none at 5.90 Å)", "energy_meV_per_magnetic_atom": -75}, {"order": "spins opposed in all of the Mn1–Mn2 pairs at 2.86 Å, all of the Mn2–Mn2 pairs at 2.86 Å, half of the Mn1–Mn1 pairs at 3.25 Å and all at 5.90 Å", "energy_meV_per_magnetic_atom": -63}, {"order": "spins opposed in all of the Mn1–Mn2 pairs at 2.86 Å, all of the Mn2–Mn2 pairs at 2.86 Å, none of the Mn1–Mn1 pairs at 3.25 Å and all at 5.90 Å", "energy_meV_per_magnetic_atom": -45}, {"order": "parallel spins", "energy_meV_per_magnetic_atom": 0}]}, "structure": {"cell": {"a": 2.888, "b": 3.572, "c": 14.473}, "sites": [["Mg", "1a", 0, 0, 0], ["Mn", "2q", 0, 0, 0.2038], ["Mn", "2q", 0, 0, 0.4011], ["Pd", "1h", 0.5, 0.5, 0.5], ["Pd", "2t", 0.5, 0.5, 0.1047], ["Pd", "2t", 0.5, 0.5, 0.3026]], "relaxed_in": "r²SCAN", "starting_structure": "a calculated one from the Alexandria database"}, "ground_state": {"method": "r²SCAN", "program": "dft", "energy_above_hull_meV_per_atom": 11}, "notes_on_the_results": {"notes": ["By their coarse meshes of k-points, the list's energies can be several meV off.", "The crystal's relaxation began in space group P4/mmm with 10 atoms in the primitive cell, and didn't keep that symmetry.", "Spins are opposed in all of the Mn1–Mn2 pairs at 2.86 Å and in all of the Mn2–Mn2 pairs at 2.86 Å.", "This is the lowest state found from 36 collinear starts. The list's distances and energies, per Mn, are from rougher runs with fewer k-points, on one structure from earlier in the search, far from the final one. With the two compared states relaxed and with the full k-points, this state lies 136 meV per Mn below parallel spins. The list leaves out further states, from −31 up."]}}